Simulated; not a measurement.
{"formula": "Ba2CaCoV2F14", "space_group": "C2/c", "property": "band gap", "method": {"name": "HSE06, without phonons or spin–orbit coupling", "program": "dft", "known_error": "In our tests on 44 magnetic insulators of 3d metals, HSE06 missed the measured gap, mostly an edge of absorption, by 0.7 eV on average, and was usually too wide."}, "notes": ["Whether the gap is direct is judged in the zone of the magnetic cell, which is twice as large as the crystal's primitive cell and folds its bands.", "Excitations within a partly filled d shell can absorb light far below this gap.", "The remaining notes are on the crystal's structure and ground state.", "r²SCAN+U can choose the wrong magnetic order, or give one to a crystal that really has none."], "values": {"band_gap_eV": 3.65, "gap_type": "direct", "least_direct_gap_eV": 3.65, "sizes_of_the_largest_moments_within_atomic_spheres_μB": {"Co": 2.63, "V": 1.52}}, "structure": {"cell": {"a": 13.726, "b": 5.357, "c": 14.858, "beta": 91.6}, "sites": [["Ba", "8f", 0.1916, 0.4565, 0.1198], ["Ca", "4e", 0, 0.943, 0.25], ["Co", "4a", 0, 0, 0], ["V", "8f", 0.1187, 0.4983, 0.3764], ["F", "8f", 0.0108, 0.41, 0.6579], ["F", "8f", 0.0567, 0.0874, 0.1206], ["F", "8f", 0.0838, 0.308, 0.4858], ["F", "8f", 0.1238, 0.2046, 0.9529], ["F", "8f", 0.1264, 0.2185, 0.2976], ["F", "8f", 0.1613, 0.2827, 0.7758], ["F", "8f", 0.2498, 0.45, 0.4165]], "relaxed_in": "r²SCAN+U (U = 2.3 eV on Co and 1 eV on V)", "starting_structure": "a calculated one from the Materials Project"}, "ground_state": {"method": "r²SCAN+U", "program": "dft", "energy_above_hull_meV_per_atom": 0, "band_gap_eV": 1.84, "magnetic_order": "antiferromagnetic"}, "run_times": {"this_property": ["HSE06 single point with band energies (80 atoms, 6 k-points, bands at 2 k-points, spin-polarised): 3.4 min on 32 vCPUs (AMD EPYC)."]}}